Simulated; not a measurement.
{"formula": "CdSbP", "space_group": "C2", "property": "point defect", "of": {"defect": "S on P's site"}, "method": {"name": "DD-RSH-CAM supercell at one k-point, with the atoms held where r²SCAN+rVV10 left them after a search in PBEsol, and corrected for its size", "program": "VASP 6.6.1, with our DFT code for the band gap and the permittivities, and pydefect 0.10.1 for the correction", "known_error": "Seventeen donors' levels were 0.19 eV from measured ones on average, but the six deeper than 0.1 eV were 0.4 off and the worst 1.7."}, "notes": ["Charges from +1 to −1 were calculated, in a supercell of 48 atoms whose images lie 11.5 Å apart. There, at one mean-value k-point, away from Γ, VASP relaxed eleven defect structures with PBEsol, and then, with r²SCAN+rVV10, the best at each charge that the defect held. A relaxation stops, often at its first step in the second functional, once it is predicted to gain under 4 meV more in the first or 8 meV in the second, and that gain is counted. One that runs out of steps may have up to 50 meV left. The size correction (after Kumagai and Oba) uses a static permittivity of 19 to 24 by axis.", "VASP then ran DD-RSH-CAM on three of the defect's structures and on the perfect cell, with the atoms held. Those are the states that were stable in r²SCAN or might become so, and the hybrid hasn't tested any other charge. The valence-band top is the perfect cell's highest level, moved by r²SCAN's step from its k-point to the true top, and the gap of 0.7 eV is DD-RSH-CAM's by our DFT code. These values leave out spin–orbit coupling, which hardly changes the ground state's gap. DD-RSH-CAM's share of exact exchange falls from 100% at short range to 6% at long range, which is the inverse of the crystal's electronic permittivity, and is half way between at 0.4 Å.", "Only the nearest neighbours are listed, so longer bonds may be left out.", "A shallow level's depth isn't the hybrid's own, since the model takes its mass and permittivity from the study in r²SCAN."], "caution": "The crystal's structure or ground state is in some doubt; see the notes after the results.", "values": {"host_band_gap_eV": 0.65, "stable_charges": [1, 0], "transition_levels": [{"charges": "+1/0", "above_valence_band_eV": 0.65, "below_conduction_band_eV": 0.0, "kind": "shallow donor"}]}, "structure": {"cell": {"a": 4.75, "b": 11.494, "c": 6.212, "beta": 111.72}, "sites": [["Cd", "2a", 0, 0, 0], ["Cd", "2b", 0, 0.3053, 0.5], ["Sb", "4c", 0.0273, 0.6653, 0.7815], ["P", "4c", 0.1934, 0.358, 0.1681]], "relaxed_in": "r²SCAN+rVV10", "starting_structure": "a calculated one from the Alexandria database"}, "ground_state": {"method": "r²SCAN+rVV10", "program": "our DFT code", "energy_above_hull_meV_per_atom": 64, "magnetic_order": "none"}, "repeats": [{"of": "the study of a defect in DD-RSH-CAM", "report": ["Our DFT code repeated one DD-RSH-CAM run for each charge that counts, on the structure that was picked from VASP's runs, with its own PAW files. Counting from the valence-band top, it has (+1/0) shallow, under 0.01 eV from the conduction-band bottom by a hydrogen-like model (shallow, under 0.01 eV from the conduction-band bottom by a hydrogen-like model). VASP's values are in brackets. Any hydrogen-like estimate comes from our DFT code's own mass. The gap, the step from the supercell's k-point to the true valence-band top and the permittivity weren't repeated. Our DFT code's orbitals weren't examined, so VASP's runs decide which states count. A shallow level is a hydrogen-like estimate, and the search for a deeper state wasn't repeated.", "VASP finds no acceptor level, and the states that our DFT code repeated give none."], "run_times": {"this_calculation": ["Our DFT code, DD-RSH-CAM single point, 4 runs (48 atoms, 1 k-point): from 4.3 min (charged cell) to 12 min (spin-polarised) on 16 vCPUs (Intel Xeon), summing to 27 min.", "pydefect, finite-size charge corrections, 2 runs: 2 s each on 4 vCPUs (AMD EPYC).", "Our DFT code, r²SCAN+rVV10 single point with band energies (6 atoms, 180 k-points, bands at 26 k-points): 20 s on 4 vCPUs (Intel Xeon).", "Together these used 7.3 vCPU-hours."]}}], "notes_on_the_results": {"notes": ["As the Fermi level rises through the gap, the defect's charge goes from +1 to 0. (+1/0) is shallow: no deeper state of its electron was found, and a hydrogen-like model with a calculated band mass of 0.24 free-electron masses binds it by under 0.01 eV. No negative state was found to be stable in the gap (though the crossing (+1/−1) lies only 0.40 eV inside the conduction band).", "Counting from the valence-band top, the study from r²SCAN+rVV10's energies, in HSE06's gap of 0.7 eV, has (+1/0) shallow, under 0.01 eV from the conduction-band bottom by a hydrogen-like model.", "At a charge of +1, it has 1 P at 2.16 Å and 1 Sb at 2.56 Å, where P had 1 P at 2.21 Å, 1 Sb at 2.54 Å and 2 Cd at 2.62 to 2.65 Å (of which 2 Cd are now 2.88 Å away).", "The remaining notes are on the crystal's structure and ground state.", "In r²SCAN+rVV10, a gap as narrow as this crystal's is often half the real one, or less."]}, "run_times": {"this_property": ["Our DFT code, r²SCAN DFPT permittivity and Born charges with their ground state (6 atoms, 160 k-points, 1,089-point k-mesh for the density and further k-points of its own for the field's response): 2.4 min on 16 vCPUs (Intel Xeon).", "Our DFT code, RPA@r²SCAN dielectric matrix at one q-point with its ground state (6 atoms, 3 k-points, 657 empty bands, 150 eV screening cutoff): 13 s on 16 vCPUs (Intel Xeon).", "Our DFT code, DD-RSH-CAM single point (6 atoms, 108 k-points): 71 s on 16 vCPUs (Intel Xeon).", "Our DFT code, DD-RSH-CAM's screened stand-in single point with band energies (6 atoms, 108 k-points, bands at 7 k-points): 72 s on 16 vCPUs (AMD EPYC).", "Our DFT code, r²SCAN single point, 2 runs (6 atoms): 9 s (60 k-points) and 45 s (240 k-points) on 4 vCPUs.", "Our DFT code, r²SCAN single point with band energies, 4 runs (6 atoms, 160 k-points): from 8 s (bands at 20 k-points) to 34 s (bands at 244 k-points) on 4 vCPUs (Intel Xeon), summing to 75 s.", "Our DFT code, HSE06 single point with band energies (6 atoms, 108 k-points, bands at 7 k-points): 2.8 min on 16 vCPUs (Intel Xeon).", "Our DFT code, r²SCAN single point with band energies (6 atoms, 180 k-points, bands at 4 k-points): 12 s on 4 vCPUs (Intel Xeon).", "Our DFT code, r²SCAN DFPT Γ-point phonons, permittivity and Born charges with their ground state (6 atoms, 160 k-points, 1,089-point k-mesh for the density and further k-points of its own for the field's response): 6.4 min on 16 vCPUs (Intel Xeon).", "pydefect, finite-size charge corrections, 12 runs: 1 to 2 s each on 4 vCPUs, summing to 23 s.", "Its runs, timed or not, include those on the perfect crystal, and the semilocal search for the defect's structures."]}}